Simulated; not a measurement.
{"formula": "Ge", "space_group": "Fd-3m", "property": "a dopant's or impurity's charge states, levels and formation energy", "of": {"defect": "Rh on Ge's site"}, "series": ["Guests on Ge's site in Ge (Fd-3m)", "Rh on Ge's site in different crystals"], "results": {"r²SCAN": {"method": {"name": "r²SCAN supercell at one k-point, searched from several starting structures in PBEsol, corrected for its size, and set against HSE06's band edges, with the energies of the states that are stable or nearly so from a larger supercell of 128 atoms at four k-points", "program": "VASP 6.6.1 for the supercells and the alignment of the band edges, and our DFT code for the host's permittivities, gap in HSE06 and competing phases, with our own scripts for the search, the relaxations and the size correction", "known_error": "As it's run here, against 33 measured levels of 4d and 5d metals on a site (21 in Si or Ge), this method was 0.18 eV off on average, or 14% of the gap (35% at worst), and mostly too high, where guessing mid-gap is 26% off. Any that it didn't find in the gap (5) count as at its edge. That passed our mark. For impurities of all sorts it missed our pass mark in Ge, since it lacked over a fifth of the levels and it often mistook the change from one guest to another: 29 levels were 24% of the gap off on average, and mostly too high. The tests of the method as it's run here weren't blind: the calculation, and our rules for which values count, were refined after results on those cases had been seen, though nothing was fitted to them. Formation energies were checked only for 8 interstitial 3d metals in Si, and were 0.43 eV (16%) from measured ones on average, and mostly too low.", "formation_energies": "They are VASP's, all raised by 0.01 eV, which is our DFT code's difference from it on single points at a charge of 0, each with its own elements. That is because VASP's PAW files here are lighter."}, "values": {"host_band_gap_in_HSE06_eV": 0.76, "stable_charges": [1, 0, -1], "further_charges_may_be_stable": true, "transition_levels": [{"charges": "+1/0", "above_valence_band_eV": 0.1, "below_conduction_band_eV": 0.66}, {"charges": "0/-1", "above_valence_band_eV": 0.43, "below_conduction_band_eV": 0.33}], "formation_energy_with_fermi_level_at_valence_band_top_eV": {"+1": 1.64, "0": 1.74, "-1": 2.17, "-2": 3.03, "-3": 4.24}, "formation_energy_with_fermi_level_in_mid_gap_eV": 1.74, "growth_for_these_energies": {"favours_the_defect": "most", "chemical_potentials_from_elements_at_0_K_eV": {"Rh": -1.12, "Ge": 0.0}, "in_equilibrium_with": ["solid RhGe from the Materials Project"]}, "unpaired_electrons": {"+1": 0, "0": 1, "-1": 0}, "capture_of_a_carrier": {"check_of_the_relaxation_energy": {"method": "r²SCAN in VASP, on its own structures, corrected for each cell's size", "in_the_first_supercell_at_one_k_point_eV": 0.24, "in_128_atoms_with_four_k_points_eV": 0.03, "note": "If the defect's level is nearly degenerate, those four can hide a real Jahn–Teller distortion, and that cell's value may itself be too low."}, "doubt": "In r²SCAN a larger supercell with four k-points makes the relaxation energy 88% lower. If the defect's level is nearly degenerate, those four can hide a real Jahn–Teller distortion, and that cell's value may itself be too low. Neither cell's value is known to be right. This capture's own is the first cell's, so it and the distance, Huang–Rhys factor, barrier and emission that go with it can't be trusted. The zero-phonon line doesn't depend on it.", "charge_before": -1, "captures": "hole", "zero_phonon_line_eV": 0.43, "relaxation_energy_eV": 0.24, "mean_phonon_energy_meV": null, "huang_rhys_factor": null, "classical_barrier_to_nonradiative_capture_eV": null, "emission_peak_if_radiative_eV": null, "emission_width_at_300_K_eV": null}}, "bader_charges": {"method": "Bader's partition of r²SCAN's density in our DFT code, on VASP's structures and spins, in units of e. They are usually much smaller than formal charges.", "by_the_cell's_charge": {"+1": {"guest": -0.45, "atom_that_it_replaces": 0.0, "nearest_neighbours": [{"element": "Ge", "count": 4, "mean_charge": 0.14, "in_the_perfect_crystal": 0.0}]}, "0": {"guest": -0.51, "atom_that_it_replaces": 0.0, "nearest_neighbours": [{"element": "Ge", "count": 4, "mean_charge": 0.13, "in_the_perfect_crystal": 0.0}]}, "−1": {"guest": -0.56, "atom_that_it_replaces": 0.0, "nearest_neighbours": [{"element": "Ge", "count": 4, "mean_charge": 0.14, "in_the_perfect_crystal": 0.0}]}}}, "second_code": {"method": "Our DFT code repeated the stable states in r²SCAN as single points on VASP's structures and spins, with its own PAW files and its own energies of the elements. It then searched each for a lower electronic state, with the spin free and the atoms held. The structures, the band edges, any change in a larger supercell and any hydrogen-like estimate are taken from the first calculation, so those aren't checked.", "levels_above_valence_band": {"(+1/0)": {"VASP_eV": 0.1, "dft_eV": 0.1, "difference_as_percent_of_the_gap": -0.9}, "(0/−1)": {"VASP_eV": 0.43, "dft_eV": 0.42, "difference_as_percent_of_the_gap": -1.3}}, "formation_energy_from_the_elements_in_mid_gap": {"VASP_eV": 0.61, "dft_eV": 0.62, "difference_as_percent": 2.3}, "search_by_charge": {"+1": "It found no state more than 0.05 eV lower.", "0": "It found no state more than 0.05 eV lower.", "−1": "It found no state more than 0.05 eV lower."}}, "g0w0": {"method": "Our DFT code ran G₀W₀ from r²SCAN, without spin–orbit coupling, on the host's own cell, with a k-mesh of 4×4×4, and on the defect's closed shells, with the supercell's 54 sites and one k-point. A closed shell's quasiparticle gives the level with the atoms held, and our own code corrects that for the cell's size, taking its charge as a point. VASP's energy of the relaxation that follows is added where an electron leaves, and subtracted where one arrives. A level that takes several electrons at once is the mean of its steps. These levels weren't converged in the cell's size or checked against measurements, and a d or f level can depend strongly on the functional from which G₀W₀ starts.", "host's_gap_eV": 0.74, "levels": {"(+1/0)": {"r²SCAN's_level_as_percent_of_HSE06's_gap": 14, "G₀W₀'s_level_above_its_valence_band_eV": 0.15, "as_percent_of_its_gap": 21, "steps": [{"from_charge": 1, "to_charge": 0, "G₀W₀'s_level_with_the_atoms_held_eV": 0.16, "r²SCAN's_relaxation_energy_eV": 0.15, "change_in_a_larger_supercell_eV": 0.14}]}}}}, "HSE06": {"method": {"name": "HSE06 supercell at one k-point, with the atoms relaxed from where r²SCAN left them after a search in PBEsol, and corrected for its size, with r²SCAN's changes of energy in a larger supercell of 128 atoms at four k-points", "program": "Our DFT code, after the semilocal runs in VASP 6.6.1, with our own scripts for the search, the relaxations and the size correction", "known_error": "As it's run here, against 33 measured levels of 4d and 5d metals on a site (21 in Si or Ge), this method was 0.12 eV off on average, or 10% of the gap (32% at worst), and mostly too high, where guessing mid-gap is 26% off. Any that it didn't find in the gap (6) count as at its edge. That passed our mark. For impurities of all sorts it missed our pass mark in Ge, since it lacked over a fifth of the levels and it often mistook the change from one guest to another: 30 levels were 24% of the gap off on average, and mostly too high. The tests of the method as it's run here weren't blind: the calculation, and our rules for which values count, were refined after results on those cases had been seen, though nothing was fitted to them."}, "values": {"host_band_gap_eV": 0.76, "stable_charges": [1, 0, -1], "further_charges_may_be_stable": true, "transition_levels": [{"charges": "+1/0", "above_valence_band_eV": 0.09, "below_conduction_band_eV": 0.67}, {"charges": "0/-1", "above_valence_band_eV": 0.38, "below_conduction_band_eV": 0.38}], "capture_of_a_carrier": {"check_of_the_relaxation_energy": {"method": "r²SCAN in VASP, on its own structures, corrected for each cell's size", "in_the_first_supercell_at_one_k_point_eV": 0.25, "in_128_atoms_with_four_k_points_eV": 0.05, "note": "If the defect's level is nearly degenerate, those four can hide a real Jahn–Teller distortion, and that cell's value may itself be too low."}, "doubt": "In r²SCAN a larger supercell with four k-points makes the relaxation energy 80% lower. If the defect's level is nearly degenerate, those four can hide a real Jahn–Teller distortion, and that cell's value may itself be too low. Neither cell's value is known to be right. This capture's own is the first cell's, so it and the distance, Huang–Rhys factor, barrier and emission that go with it can't be trusted. The zero-phonon line doesn't depend on it.", "charge_before": 0, "captures": "electron", "zero_phonon_line_eV": 0.38, "relaxation_energy_eV": 0.31, "mean_phonon_energy_meV": 18, "huang_rhys_factor": null, "classical_barrier_to_nonradiative_capture_eV": null, "emission_peak_if_radiative_eV": null, "emission_width_at_300_K_eV": null}}}, "DD-RSH-CAM": {"method": {"name": "DD-RSH-CAM supercell at one k-point, with the atoms relaxed from where r²SCAN left them after a search in PBEsol, and corrected for its size, with r²SCAN's changes of energy in a larger supercell of 128 atoms at four k-points", "program": "Our DFT code, after the semilocal runs in VASP 6.6.1, with our own scripts for the search, the relaxations and the size correction", "known_error": "As it's run here, against 31 measured levels of 4d and 5d metals on a site (21 in Si or Ge), this method was 0.17 eV off on average, or 13% of the gap (32% at worst), and mostly too high, where guessing mid-gap is 25% off. Any that it didn't find in the gap (6) count as at its edge. That passed our mark. It gave no value for 2 more. For impurities of all sorts it missed our pass mark in Ge, since it lacked over a fifth of the levels and it often mistook the change from one guest to another: 30 levels were 23% of the gap off on average, and mostly too high. The tests of the method as it's run here weren't blind: the calculation, and our rules for which values count, were refined after results on those cases had been seen, though nothing was fitted to them."}, "values": {"host_band_gap_eV": 0.71, "stable_charges": [1, 0, -1], "further_charges_may_be_stable": true, "transition_levels": [{"charges": "+1/0", "above_valence_band_eV": 0.07, "below_conduction_band_eV": 0.65}, {"charges": "0/-1", "above_valence_band_eV": 0.32, "below_conduction_band_eV": 0.39}], "capture_of_a_carrier": {"check_of_the_relaxation_energy": {"method": "r²SCAN in VASP, on its own structures, corrected for each cell's size", "in_the_first_supercell_at_one_k_point_eV": 0.25, "in_128_atoms_with_four_k_points_eV": 0.05, "note": "If the defect's level is nearly degenerate, those four can hide a real Jahn–Teller distortion, and that cell's value may itself be too low."}, "doubt": "In r²SCAN a larger supercell with four k-points makes the relaxation energy 80% lower. If the defect's level is nearly degenerate, those four can hide a real Jahn–Teller distortion, and that cell's value may itself be too low. Neither cell's value is known to be right. This capture's own is the first cell's, so it and the distance, Huang–Rhys factor, barrier and emission that go with it can't be trusted. The zero-phonon line doesn't depend on it.", "charge_before": 0, "captures": "electron", "zero_phonon_line_eV": 0.39, "relaxation_energy_eV": 0.29, "mean_phonon_energy_meV": 17, "huang_rhys_factor": null, "classical_barrier_to_nonradiative_capture_eV": null, "emission_peak_if_radiative_eV": null, "emission_width_at_300_K_eV": null}}}}, "agreement": "The functionals r²SCAN, HSE06 and DD-RSH-CAM agree that this defect can turn positive (a donor level) or negative (an acceptor level), and that it is stable at a charge of +1, 0 and −1. A level counts here however deep it is, and needn't dope the crystal. Further charges may be stable in each. Of the levels that can be compared, (0/−1) differs most: r²SCAN, HSE06 and DD-RSH-CAM put it 57%, 50% and 45% of the way up their gaps, and differ by 12% of the gap. These results aren't independent: the hybrids start from r²SCAN's structures and spins, or from each other's, and try no other charge, and r²SCAN takes HSE06's band edges.", "formation_energy_from_the_elements_in_mid_gap": {"about": "The guest comes from its element at 0 K, and any atom that it replaces returns to its own, so no compound limits their chemical potentials. The Fermi level is in the middle of HSE06's gap, and each method has its own lowest charge there. The elements have r²SCAN's structures and magnetic orders in each method, but for weak moments and moves worth under 0.05 eV, and any change that r²SCAN found in a larger supercell is added in each. Unless it's noted otherwise, the r²SCAN and rev-vdW-DF2 values are VASP's, shifted by our DFT code's difference from it on single points in r²SCAN. The HSE06 value comes from the same code and supercells as its levels, with no dispersion forces. The rev-vdW-DF2 value comes from single points in VASP on r²SCAN's structures and spins, at each charge within 0.5 eV of the lowest in r²SCAN. HSE06's and rev-vdW-DF2's formation energies haven't been checked against measurements. The charge in mid-gap is 0 in r²SCAN, −1 in HSE06, −1 in rev-vdW-DF2. HSE06's value rests on elemental Rh, and a hybrid is poorly suited to a metal with partly filled d bands.", "r²SCAN": {"program": "VASP, shifted towards our DFT code", "charge": 0, "energy_eV": 0.62}, "HSE06": {"program": "our DFT code", "charge": -1, "energy_eV": 0.53, "by_charge_with_fermi_level_at_valence_band_top_eV": {"+1": 0.44, "0": 0.53, "−1": 0.91}}, "rev-vdW-DF2": {"program": "VASP, shifted towards our DFT code", "charge": -1, "energy_eV": 0.53}, "agreement": {"on_the_sign": "they agree", "spread_eV": 0.09, "spread_as_percent_of_the_mean_size": 16}}, "explaining_quantities": {"about": "These are for the first supercell, and the charges that came out stable, except those whose energy is only an estimate. Each functional relaxes from the last one's structure, and stops once it's predicted to gain under 8 meV more (16 in r²SCAN, after its first step), so distances may be a few hundredths of an Å off its own minimum, or still the last one's. One k-point can split bonds that should be equal, by as much as 6% for a soft centre in a narrow gap, and so a splitting of that size doesn't show a real distortion. A guest's move off its site may be false too. Orbitals are Kohn–Sham ones at the supercell's one k-point, which misses the band edges, and count from that functional's own valence-band top with no correction for the cell's charge, so they aren't transition levels. The nearest atoms needn't all be bonded.", "host_band_edges_on_r²SCAN's_structure_with_the_mean_potentials_aligned": {"r²SCAN": {"valence_band_top_eV": 0.0, "conduction_band_bottom_eV": 0.39}, "HSE06": {"valence_band_top_eV": -0.14, "conduction_band_bottom_eV": 0.62}}, "host_static_permittivity_in_r²SCAN_principal_values": [17.6, 17.6, 17.6], "r²SCAN": {"moments_and_shares": "within VASP's atomic spheres", "nearest_atoms_of_the_replaced_atom_Å": {"Ge": [2.45, 2.45, 2.46, 2.46]}, "by_charge": {"+1": {"nearest_atoms_Å": {"Ge": [2.4, 2.4, 2.41, 2.41]}, "guest_off_its_site_Å": 0.08, "largest_move_of_a_host_atom_Å": 0.12, "the_cell's_moment_μB": 0, "highest_filled_orbital": {"eV": -0.46, "percent_on_the_guest": 6}, "lowest_empty_orbital": {"eV": 0.03, "percent_on_the_guest": 37}}, "0": {"nearest_atoms_Å": {"Ge": [2.37, 2.38, 2.39, 2.39]}, "guest_off_its_site_Å": 0.05, "largest_move_of_a_host_atom_Å": 0.13, "the_cell's_moment_μB": 1, "moment_on_the_guest_μB": 0.29, "highest_filled_orbital": {"eV": -0.23, "percent_on_the_guest": 32}, "lowest_empty_orbital": {"eV": 0.21, "percent_on_the_guest": 38}}, "-1": {"nearest_atoms_Å": {"Ge": [2.32, 2.34, 2.37, 2.37]}, "guest_off_its_site_Å": 0.26, "largest_move_of_a_host_atom_Å": 0.28, "the_cell's_moment_μB": 0, "highest_filled_orbital": {"eV": -0.22, "percent_on_the_guest": 30}, "lowest_empty_orbital": {"eV": 0.72, "percent_on_the_guest": 30}}}}, "HSE06": {"moments_and_shares": "Hirshfeld's and Voronoi's, in our DFT code", "nearest_atoms_of_the_replaced_atom_Å": {"Ge": [2.45, 2.45, 2.46, 2.46]}, "by_charge": {"+1": {"no_atom_moved_in_this_functional": true, "nearest_atoms_Å": {"Ge": [2.4, 2.4, 2.41, 2.41]}, "guest_off_its_site_Å": 0.08, "largest_move_of_a_host_atom_Å": 0.12, "the_cell's_moment_μB": 0, "highest_filled_orbital": {"eV": -0.52, "percent_on_the_guest": 4}, "lowest_empty_orbital": {"eV": 0.38, "percent_on_the_guest": 27}}, "0": {"no_atom_moved_in_this_functional": true, "nearest_atoms_Å": {"Ge": [2.37, 2.38, 2.39, 2.39]}, "guest_off_its_site_Å": 0.05, "largest_move_of_a_host_atom_Å": 0.13, "the_cell's_moment_μB": 1, "moment_on_the_guest_μB": 0.34, "highest_filled_orbital": {"eV": -0.3, "percent_on_the_guest": 21}, "lowest_empty_orbital": {"eV": 0.57, "percent_on_the_guest": 27}}, "-1": {"nearest_atoms_Å": {"Ge": [2.32, 2.34, 2.36, 2.37]}, "guest_off_its_site_Å": 0.3, "largest_move_of_a_host_atom_Å": 0.3, "the_cell's_moment_μB": 0, "highest_filled_orbital": {"eV": -0.38, "percent_on_the_guest": 17}, "lowest_empty_orbital": {"eV": 1.03, "percent_on_the_guest": 22}}}}, "DD-RSH-CAM": {"moments_and_shares": "Hirshfeld's and Voronoi's, in our DFT code", "nearest_atoms_of_the_replaced_atom_Å": {"Ge": [2.45, 2.45, 2.46, 2.46]}, "by_charge": {"+1": {"nearest_atoms_Å": {"Ge": [2.39, 2.39, 2.4, 2.4]}, "guest_off_its_site_Å": 0.1, "largest_move_of_a_host_atom_Å": 0.15, "the_cell's_moment_μB": 0, "highest_filled_orbital": {"eV": -0.5, "percent_on_the_guest": 4}, "lowest_empty_orbital": {"eV": 0.31, "percent_on_the_guest": 26}}, "0": {"nearest_atoms_Å": {"Ge": [2.36, 2.37, 2.38, 2.38]}, "guest_off_its_site_Å": 0.05, "largest_move_of_a_host_atom_Å": 0.14, "the_cell's_moment_μB": 1, "moment_on_the_guest_μB": 0.37, "highest_filled_orbital": {"eV": -0.31, "percent_on_the_guest": 19}, "lowest_empty_orbital": {"eV": 0.46, "percent_on_the_guest": 26}}, "-1": {"nearest_atoms_Å": {"Ge": [2.31, 2.32, 2.35, 2.35]}, "guest_off_its_site_Å": 0.31, "largest_move_of_a_host_atom_Å": 0.31, "the_cell's_moment_μB": 0, "highest_filled_orbital": {"eV": -0.39, "percent_on_the_guest": 14}, "lowest_empty_orbital": {"eV": 0.94, "percent_on_the_guest": 21}}}}}, "structure": {"host": {"relaxed_in": "r²SCAN", "relaxed_by": "our DFT code", "origin_choice": 2, "cell": {"a": 5.676}, "sites": [["Ge", "8a", 0.125, 0.125, 0.125]], "starting_structure": "a measured one from the Crystallography Open Database"}, "defect_in_r²SCAN": {"supercell_vectors_Å": [[8.515, -8.515, 0.0], [8.515, 0.0, 8.515], [0.0, -8.515, 8.515]], "the_16_nearest_atoms_from_the_guest_by_charge_Å": {"+1": [["Ge", 1.35, 1.36, -1.44], ["Ge", -1.35, -1.35, -1.45], ["Ge", -1.42, 1.43, 1.32], ["Ge", 1.43, -1.42, 1.32], ["Ge", -0.01, -2.84, 2.75], ["Ge", -2.84, -0.01, 2.75], ["Ge", 2.85, 0.02, 2.75], ["Ge", 0.03, 2.85, 2.75], ["Ge", -2.82, -2.82, -0.09], ["Ge", 2.83, 2.83, -0.09], ["Ge", 2.86, -2.85, -0.12], ["Ge", -2.85, 2.86, -0.12], ["Ge", -2.82, 0.04, -2.91], ["Ge", 2.83, -0.02, -2.91], ["Ge", 0.04, -2.82, -2.92], ["Ge", -0.03, 2.83, -2.91]], "0": [["Ge", -1.43, -1.42, -1.25], ["Ge", 1.43, 1.42, -1.27], ["Ge", -1.38, 1.36, 1.4], ["Ge", 1.36, -1.37, 1.4], ["Ge", 0.0, -2.83, -2.76], ["Ge", 0.01, 2.83, -2.76], ["Ge", -2.83, 0.0, -2.76], ["Ge", 2.84, 0.01, -2.76], ["Ge", -2.84, 2.83, 0.01], ["Ge", 2.84, -2.84, 0.01], ["Ge", 0.01, 2.82, 2.86], ["Ge", 2.83, 0.0, 2.86], ["Ge", 0.0, -2.83, 2.86], ["Ge", -2.83, 0.0, 2.86], ["Ge", 2.87, 2.86, 0.05], ["Ge", -2.87, -2.87, 0.05]], "-1": [["Ge", -1.52, -1.5, -0.92], ["Ge", 1.52, 1.49, -0.97], ["Ge", -1.3, 1.29, 1.5], ["Ge", 1.29, -1.29, 1.5], ["Ge", -0.06, -2.83, -2.5], ["Ge", -2.84, -0.06, -2.51], ["Ge", 0.07, 2.84, -2.52], ["Ge", 2.86, 0.07, -2.52], ["Ge", -2.81, 2.82, 0.21], ["Ge", 2.82, -2.81, 0.21], ["Ge", 0.02, -2.8, 3.03], ["Ge", -2.8, 0.02, 3.03], ["Ge", -0.01, 2.79, 3.03], ["Ge", 2.8, -0.02, 3.04], ["Ge", 2.93, 2.92, 0.31], ["Ge", -2.94, -2.95, 0.31]]}}}, "notes": {"on all the methods": ["Charges from +1 to −3 were calculated, in a supercell of 54 atoms whose images lie 12.0 Å apart. There, at one mean-value k-point, away from Γ, VASP relaxed 33 defect structures with PBEsol, and then, with r²SCAN, the best at each charge that the defect held. A relaxation stops, often at its first step in the second functional, once it is predicted to gain under 4 meV more in the first or 8 meV in the second (16 after its first step), and that gain is counted. One that runs out of steps may have up to 50 meV left. The size correction (after Kumagai and Oba) uses a static permittivity of 17.6. Across a direct gap of only 0.35 eV that permittivity may be too large, and so the correction too small. Of the structures in PBEsol, 16 began from random distortions, at charges of +1, 0, −1 and −2. Where PBEsol left other forms near the best there, the lowest few were relaxed in r²SCAN too. That stage found no clearly lower state that is counted.", "Only the nearest neighbours are listed, so longer bonds may be left out.", "Every value leaves out spin–orbit coupling, which in r²SCAN narrows the host's gap by 0.09 eV (26%).", "The host was relaxed with its symmetry kept. On a coarser k-mesh that both codes took, VASP's gap with the supercell's PAW files differs from our DFT code's in HSE06 by −0.033 eV (−4.3%), and in DD-RSH-CAM by −0.028 eV (−4.0%).", "DD-RSH-CAM's share of exact exchange comes from the electronic permittivity in r²SCAN, and wasn't made self-consistent. Fitted to the screening in the random-phase approximation on r²SCAN's bands, its inverse range is 1.20 Å⁻¹.", "On r²SCAN's lattice Ge's conduction-band bottom lies at Γ in r²SCAN, and in HSE06 the valleys at Γ and L are level to within 0.01 eV. A shallow donor's estimate takes the mass at Γ, which is much lighter, so it is too shallow.", "The search can still miss a lower structure. In 91 settled defects of a random sample, twelve further random starting structures at each charge that they held lowered the least energy at some Fermi level by over 0.1 eV in 11, in r²SCAN's first supercell. The median of those falls was 0.4 eV (17% of the gap), and the largest 1.9 eV. Counting unstable charges too, 27 of 424 states fell by over 0.1 eV. This record's values include no such further random structures.", "To scale any error here, 0.1 eV is 13% of this crystal's gap in HSE06. The tests and other runs of ours that the methods' notes cite mostly used earlier builds of the programs."], "on r²SCAN": ["Aligned by the mean electrostatic potential, HSE06's valence-band top lies 0.14 eV below r²SCAN's, and its conduction-band bottom 0.23 eV above r²SCAN's, whose gap is 0.39 eV with the supercell's settings. Unless it is said below, a deep level stays put while those edges move, so its depth changes by that edge's shift.", "With r²SCAN, VASP also relaxed the states that are stable or nearly so in a larger supercell, of 128 atoms whose images lie 16.1 Å apart, and corrected them likewise. That changed their energies by 0.00 eV at +1, +0.14 eV at 0, +0.36 eV at −1 and +0.25 eV at −2. In that cell they and the perfect crystal were last relaxed with four k-points in place of one, which by itself changed their energies by up to 0.18 eV. The results include those changes, while the structures and the relaxation that follows a capture are the first cell's. Any other charge takes the change of the nearest one that was repeated. Counting from the valence-band top, the first cell alone gave (0/−1) at 0.21 eV. A still larger cell might move (+1/0), (0/−1) and the formation energy by up to as much again, either way.", "At a charge of −1, it has 4 Ge at 2.32 to 2.37 Å, where Ge had 4 Ge at 2.46 Å, and lies 0.3 Å off the site. At a charge of 0, with one unpaired electron and 44% of the atoms' spin on one Rh, it has 4 Ge at 2.38 Å, where Ge had 4 Ge at 2.46 Å. At a charge of +1, it has 4 Ge at 2.40 Å, where Ge had 4 Ge at 2.46 Å.", "At a charge of −1 the defect can capture a hole from the valence-band top, which frees 0.43 eV. The atoms then move, by 4.3 amu^½ Å in mass-weighted distance, and give 0.24 eV to phonons. Any error in HSE06's gap passes into these energies. With the atoms held, the captured hole's level lies near its band as the supercell's own run has that, which needn't be at the edge from which these energies count. So it may be mixed with that band's states, which would weaken the forces, and the phonons' energy, the Huang–Rhys factor and any emission's width aren't settled. This isn't the light of a transition within Rh's own d or f shells, which wasn't calculated. In our tests of an earlier version of this method in GaN, emission peaks were 0.15 to 0.9 eV too low, or 4 to 26% of its gap. In r²SCAN a larger supercell with four k-points makes the relaxation energy 88% lower. If the defect's level is nearly degenerate, those four can hide a real Jahn–Teller distortion, and that cell's value may itself be too low. Neither cell's value is known to be right. This capture's own is the first cell's, so it and the distance, Huang–Rhys factor, barrier and emission that go with it can't be trusted. The zero-phonon line doesn't depend on it.", "Where Rh has a partly filled d or f shell, its levels are less sure, since r²SCAN misplaces such a shell.", "The level (+1/0) lies inside r²SCAN's own valence band, and would leave the gap if it moved with that edge to HSE06's. The level (+1/0) lies so near the valence-band top that the charge +1 may not be stable.", "The chemical potentials rest on energies at 0 K in r²SCAN, by our DFT code, of the elements, the host and any competing phases, each relaxed within its symmetry and searched for lower magnetic states in small cells. Those phases were picked from lists of known and predicted crystals by earlier calculations and learned potentials' estimates, so one may have been missed. Unmeasured cells that seem to be only the host with a little of the guest weren't counted."], "on HSE06": ["Our DFT code then relaxed the perfect cell and five of the defect's structures in HSE06, on the same lattice. The perfect cell's atoms hardly moved. The valence-band top is the perfect cell's highest level, moved by HSE06's step from its k-point to the true top, and the gap of 0.8 eV is HSE06's by our DFT code.", "At each structure's end our DFT code searched for a lower electronic state, with the net spin free. The atoms were held in that search, so it can miss a state that is lower only once they have moved. For the states that count it found none more than 0.03 eV lower.", "With r²SCAN, VASP also relaxed the states that are stable or nearly so in a larger supercell, of 128 atoms whose images lie 16.1 Å apart, and corrected them likewise. That changed their energies by 0.00 eV at +1, +0.14 eV at 0, +0.36 eV at −1 and +0.25 eV at −2. In that cell they and the perfect crystal were last relaxed with four k-points in place of one, which by itself changed their energies by up to 0.18 eV. HSE06 wasn't run in that cell, and its energies at those charges are given the same changes. A still larger cell might move a level by up to as much again, either way. Any other charge takes the change of the nearest one that was repeated.", "As the Fermi level rises through the gap, the defect's charge goes from +1 to 0, then −1. (+1/0) lies 0.09 eV above the valence-band top and 0.67 eV below the conduction-band bottom. (0/−1) lies 0.38 eV above the valence-band top and 0.38 eV below the conduction-band bottom.", "Counting from the valence-band top, the study from r²SCAN's energies, in the same gap, has (+1/0) at 0.10 eV; (0/−1) at 0.43 eV.", "At a charge of −1, it has 4 Ge at 2.32 to 2.37 Å, where Ge had 4 Ge at 2.46 Å, and lies 0.3 Å off the site. At a charge of 0, with one unpaired electron and 34% of the atoms' spin on one Rh, it has 4 Ge at 2.38 Å, where Ge had 4 Ge at 2.46 Å. At a charge of +1, it has 4 Ge at 2.40 Å, where Ge had 4 Ge at 2.46 Å.", "The defect's own relaxation in HSE06 gained 0.00 eV at +1, 0.00 eV at 0, 0.01 eV at −1, 0.01 eV at −2 and 0.01 eV at −3.", "At a charge of 0 the defect can capture an electron from the conduction-band bottom, which frees 0.38 eV. The atoms then move, by 4.9 amu^½ Å in mass-weighted distance, and give 0.31 eV to phonons. By the forces that set off that motion, the phonons' mean energy is 18 meV. Any error in HSE06's gap passes into these energies. This isn't the light of a transition within Rh's own d or f shells, which wasn't calculated. This hybrid's light, as it's calculated here, wasn't checked against measurement. In r²SCAN a larger supercell with four k-points makes the relaxation energy 80% lower. If the defect's level is nearly degenerate, those four can hide a real Jahn–Teller distortion, and that cell's value may itself be too low. Neither cell's value is known to be right. This capture's own is the first cell's, so it and the distance, Huang–Rhys factor, barrier and emission that go with it can't be trusted. The zero-phonon line doesn't depend on it.", "Where Rh has a partly filled d or f shell, its levels are less sure, since its starting structures and spins come from semilocal functionals, and a hybrid too can misplace such a shell.", "The level (+1/0) lies so near the valence-band top that the charge +1 may not be stable."], "on DD-RSH-CAM": ["Our DFT code then relaxed the perfect cell and five of the defect's structures in DD-RSH-CAM, on the same lattice. The perfect cell's atoms hardly moved. The valence-band top is the perfect cell's highest level, moved by DD-RSH-CAM's step from its k-point to the true top, and the gap of 0.7 eV is DD-RSH-CAM's by our DFT code. DD-RSH-CAM's share of exact exchange falls from 100% at short range to 6% at long range, which is the inverse of the crystal's electronic permittivity, and is half way between at 0.4 Å.", "At each structure's end our DFT code searched for a lower electronic state, with the net spin free. The atoms were held in that search, so it can miss a state that is lower only once they have moved. For the states that count it found none more than 0.03 eV lower.", "With r²SCAN, VASP also relaxed the states that are stable or nearly so in a larger supercell, of 128 atoms whose images lie 16.1 Å apart, and corrected them likewise. That changed their energies by 0.00 eV at +1, +0.14 eV at 0, +0.36 eV at −1 and +0.25 eV at −2. In that cell they and the perfect crystal were last relaxed with four k-points in place of one, which by itself changed their energies by up to 0.18 eV. DD-RSH-CAM wasn't run in that cell, and its energies at those charges are given the same changes. A still larger cell might move a level by up to as much again, either way. Any other charge takes the change of the nearest one that was repeated.", "As the Fermi level rises through the gap, the defect's charge goes from +1 to 0, then −1. (+1/0) lies 0.07 eV above the valence-band top and 0.65 eV below the conduction-band bottom. (0/−1) lies 0.32 eV above the valence-band top and 0.39 eV below the conduction-band bottom.", "Counting from the valence-band top, the study from r²SCAN's energies, in HSE06's gap of 0.8 eV, has (+1/0) at 0.10 eV; (0/−1) at 0.43 eV. That puts (+1/0) 0.66 eV and (0/−1) 0.33 eV below HSE06's conduction-band bottom.", "At a charge of −1, it has 4 Ge at 2.31 to 2.35 Å, where Ge had 4 Ge at 2.46 Å, and lies 0.3 Å off the site. At a charge of 0, with one unpaired electron and 37% of the atoms' spin on one Rh, it has 4 Ge at 2.37 Å, where Ge had 4 Ge at 2.46 Å. At a charge of +1, it has 4 Ge at 2.39 Å, where Ge had 4 Ge at 2.46 Å.", "The defect's own relaxation in DD-RSH-CAM gained 0.01 eV at +1, 0.01 eV at 0, 0.02 eV at −1, 0.01 eV at −2 and 0.01 eV at −3.", "At a charge of 0 the defect can capture an electron from the conduction-band bottom, which frees 0.39 eV. The atoms then move, by 5.1 amu^½ Å in mass-weighted distance, and give 0.29 eV to phonons. By the forces that set off that motion, the phonons' mean energy is 17 meV. Any error in DD-RSH-CAM's gap passes into these energies. This isn't the light of a transition within Rh's own d or f shells, which wasn't calculated. This hybrid's light, as it's calculated here, wasn't checked against measurement. In r²SCAN a larger supercell with four k-points makes the relaxation energy 80% lower. If the defect's level is nearly degenerate, those four can hide a real Jahn–Teller distortion, and that cell's value may itself be too low. Neither cell's value is known to be right. This capture's own is the first cell's, so it and the distance, Huang–Rhys factor, barrier and emission that go with it can't be trusted. The zero-phonon line doesn't depend on it.", "Where Rh has a partly filled d or f shell, its levels are less sure, since its starting structures and spins come from semilocal functionals, and a hybrid too can misplace such a shell.", "The level (+1/0) lies so near the valence-band top that the charge +1 may not be stable."]}, "run_times": ["HSE06 single point, with a search for lower states, in our DFT code (54 atoms): 199 s on 8 vCPUs (AMD EPYC).", "HSE06 relaxation, with a search for lower states, in our DFT code, 6 runs (54 atoms): 86 to 458 s each on 8 vCPUs (AMD EPYC, Intel Xeon).", "HSE06 band edges of the host in our DFT code (2 atoms): 5 s on 16 vCPUs (AMD EPYC).", "DD-RSH-CAM single point, with a search for lower states, in our DFT code (54 atoms): 235 s on 8 vCPUs (AMD EPYC).", "DD-RSH-CAM relaxation, with a search for lower states, in our DFT code, 6 runs (54 atoms): 99 to 991 s each on 8 vCPUs (AMD EPYC, Intel Xeon).", "DD-RSH-CAM band edges of the host in our DFT code (2 atoms): 5 s on 16 vCPUs (AMD EPYC).", "HSE06 single point, with a search for lower states, in our DFT code (54 atoms): 10 s on one H200.", "DD-RSH-CAM single point, with a search for lower states, in our DFT code (54 atoms): 14 s on one H200.", "HSE06 single point of a reference in our DFT code, 2 runs (1 to 2 atoms): 16 to 18 s each on 8 vCPUs (AMD EPYC).", "r²SCAN single point, with a search for lower states, in our DFT code, 4 runs (54 atoms): 52 to 101 s each on 8 vCPUs (AMD EPYC).", "r²SCAN single point of a reference in our DFT code, 2 runs (1 to 2 atoms): 3 to 5 s each on 8 vCPUs (AMD EPYC).", "G₀W₀ of the host in our DFT code (2 atoms): 4 s on 32 vCPUs (AMD EPYC).", "G₀W₀ of a doped supercell in our DFT code (54 atoms): 97 s on 16 vCPUs (AMD EPYC)."]}